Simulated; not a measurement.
{"formula": "Ti3TaCo2", "space_group": "P4/mmm", "property": "plasma frequency and Fermi velocity", "method": {"name": "r²SCAN", "program": "The DFT code and BoltzTraP2 26.3.1", "known_error": "In our tests on 28 metals, its plasma frequencies missed the measured ones by 13% in the median and were mostly too high, most of all in the magnets Fe and FeSn, at 1.7 and 2.6 times the measured."}, "notes": ["BoltzTraP2 interpolated the bands from 540 irreducible k-points. The sums over the Fermi surface are at 300 K, without spin–orbit coupling. The plasma frequency is Drude's, unscreened. All electrons are taken to have one mean free path λ, which isn't calculated. Correlations that make electrons heavier are left out.", "These are the figures of the magnetic order that is given, and can change much with that order.", "The remaining notes are on the crystal's structure and ground state.", "r²SCAN puts the magnetic metals Cr, Fe and Co too low in energy beside many of their compounds, so one that has been made can seem unstable, most of all where that element is among its competing phases.", "r²SCAN can give a metal moments that are too large, or that the real one lacks, and can choose the wrong order."], "caution": "The crystal's structure or ground state is in some doubt; see the notes after the results.", "values": {"plasma_frequency_eV": 3.85, "rms_fermi_velocity_1e5_m_per_s": 3.36, "resistivity_times_mean_free_path_1e-16_ohm_m2": 12.3, "lowest_plasma_frequency_eV": 2.71, "highest_plasma_frequency_eV": 4.3, "resistivity_times_mean_free_path_along_best_axis_1e-16_ohm_m2": 9.94, "resistivity_times_mean_free_path_along_worst_axis_1e-16_ohm_m2": 22.9, "spin_polarisation_of_current_percent": 2}, "structure": {"cell": {"a": 2.984, "c": 9.944}, "sites": [["Ti", "1a", 0, 0, 0], ["Ti", "2g", 0, 0, 0.3023], ["Ta", "1d", 0.5, 0.5, 0.5], ["Co", "2h", 0.5, 0.5, 0.1513]], "relaxed_in": "r²SCAN", "starting_structure": "a calculated one from the Alexandria database"}, "ground_state": {"method": "r²SCAN", "program": "dft", "energy_above_hull_meV_per_atom": 27, "magnetic_order": "ferromagnetic", "kind_of_order_is_decided_in_this_method": false}, "notes_on_the_results": {"notes": ["The plasma frequency is 4.30 eV in the ab plane and 2.71 along c, with a root mean square of 3.85.", "The resistivity times λ is 9.94 × 10⁻¹⁶ Ω m² in the ab plane and 22.9 along c, with a harmonic mean of 12.3.", "The mean plasma frequency is 2.75 eV for the majority spin and 2.70 eV for the minority spin, which add in squares. In these sums the two spins have 0.39 and 0.35 states per eV and atom, with root-mean-square velocities of 3.31 and 3.41 × 10⁵ m/s. With one relaxation time, the current's spin polarisation is 2%, in favour of the majority spin.", "The remaining notes are on the crystal's structure and ground state.", "The magnetic order is undecided, since the lowest states are too close to rank with confidence."]}, "run_times": {"this_property": ["r²SCAN single point with band energies, 5 runs (6 atoms, 1,152 k-points, spin-polarised): from 12 s (bands at 90 k-points) to 18 s (bands at 320 k-points) on 16 vCPUs (AMD EPYC), summing to 77 s.", "BoltzTraP2, band interpolation and Boltzmann transport, 3 runs (6 atoms, 12 bands): from 6 s (90 irreducible k-points) to 8 s (540 irreducible k-points) on 4 vCPUs (AMD EPYC), summing to 20 s.", "Together these used 22 vCPU-minutes."]}}